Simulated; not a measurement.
{"formula": "BaZnTeO5", "space_group": "C2/c", "property": "electric field gradients and quadrupole couplings", "method": {"name": "r²SCAN", "program": "dft", "known_error": "In our tests on 74 crystals, 83 quadrupole couplings of various elements lay typically 10% from the measured ones, and within 25% four times in five, though small ones can be far off."}, "notes": ["The gradients are for atoms at rest. Vzz is the tensor's principal value of largest size. A coupling is the size of eQVzz/h, for the isotope's tabulated quadrupole moment Q (Stone, IAEA, INDC(NDS)-0833, 2021). A site's number counts its element's sites in the structure's order.", "Spin–orbit coupling is left out, which can move the gradients at and beside Te. In our tests it moved some heavy elements' by next to nothing, and Bi's in Bi₂Se₃ by over half.", "The remaining notes are on the crystal's structure and ground state.", "The gap of an oxide of Zn, Cd, In or tetravalent Sn in r²SCAN is often half the real one."], "values": {"sites": {"Ba": {"Vzz_1e21_V_per_m2": 21.8, "asymmetry": 0.2, "isotope": "137Ba", "quadrupole_coupling_size_MHz": 124, "highest_NQR_line_MHz": 62.6}, "Zn": {"Vzz_1e21_V_per_m2": 2.05, "asymmetry": 0.74, "Vzz_axis": "at 73° to its shortest bond (to O)", "isotope": "67Zn", "quadrupole_coupling_size_MHz": 6.06, "highest_NQR_line_MHz": 1.67}, "Te": {"Vzz_1e21_V_per_m2": 15.8, "asymmetry": 0.18}, "O1": {"Vzz_1e21_V_per_m2": 14.6, "asymmetry": 0.36, "isotope": "17O", "quadrupole_coupling_size_MHz": 9.05, "highest_NQR_line_MHz": 2.65}, "O2": {"Vzz_1e21_V_per_m2": 12.8, "asymmetry": 0.28, "isotope": "17O", "quadrupole_coupling_size_MHz": 7.95, "highest_NQR_line_MHz": 2.35}, "O3": {"Vzz_1e21_V_per_m2": 14.2, "asymmetry": 0.22, "isotope": "17O", "quadrupole_coupling_size_MHz": 8.79, "highest_NQR_line_MHz": 2.61}}}, "structure": {"cell": {"a": 6.968, "b": 9.608, "c": 7.46, "beta": 112.56}, "sites": [["Ba", "4e", 0, 0.337, 0.25], ["Zn", "4e", 0, 0.6939, 0.25], ["Te", "4a", 0, 0, 0], ["O", "4e", 0, 0.0599, 0.25], ["O", "8f", 0.0904, 0.1853, 0.587], ["O", "8f", 0.2153, 0.4384, 0.9203]], "relaxed_in": "r²SCAN", "starting_structure": "a calculated one from the Alexandria database"}, "ground_state": {"method": "r²SCAN", "program": "dft", "energy_above_hull_meV_per_atom": 26, "magnetic_order": "none"}, "run_times": {"this_property": ["r²SCAN single point with electric field gradients (16 atoms, 180 k-points): 9 s on 16 vCPUs (AMD EPYC)."]}}